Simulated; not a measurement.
{"formula": "SrMgCu10", "space_group": "Pmmm", "property": "Bader charges", "method": {"name": "r²SCAN, with Bader's analysis of the density", "program": "our DFT code", "known_error": "In our tests on over 100 crystals, our DFT code's and VASP's mean charges of an element differed by 0.01 e in the median, and by about 0.3 e at most, in perchlorates, where our DFT code's match a calculation with all the electrons."}, "notes": ["Sites are numbered by element in the order of the structure's list, and are given only where an element's atoms differ by 0.05 e or more.", "A Bader charge is not an oxidation state: in a salt it's usually smaller, and in an alloy it also counts how the atoms share the space.", "Our own script averages the atoms' charges, and gives any maximum of the density on a bond between two like atoms of a non-metal or metalloid to those atoms.", "Electrons between the atoms, as in an electride, count as an atom's unless the density has a maximum there."], "values": {"mean_charges_e": {"Sr": 1.34, "Mg": 1.59, "Cu": -0.29}, "charges_of_unlike_sites_e": {"Cu1": -0.23, "Cu2": -0.27, "Cu3": -0.35, "Cu4": -0.36, "Cu5": -0.25}, "mean_basin_volumes_Å3": {"Sr": 17.2, "Mg": 6.7, "Cu": 15.1}}, "structure": {"cell": {"a": 4.04, "b": 4.993, "c": 8.671}, "sites": [["Sr", "1a", 0, 0, 0], ["Mg", "1g", 0, 0.5, 0.5], ["Cu", "1d", 0.5, 0, 0.5], ["Cu", "1f", 0.5, 0.5, 0], ["Cu", "2q", 0, 0, 0.347], ["Cu", "2r", 0, 0.5, 0.1893], ["Cu", "4v", 0.5, 0.2545, 0.2605]], "relaxed_in": "r²SCAN", "starting_structure": "a calculated one from the Alexandria database"}, "ground_state": {"method": "r²SCAN", "program": "our DFT code", "energy_above_hull_meV_per_atom": 29, "magnetic_order": "none"}, "run_times": {"this_property": ["Our DFT code, r²SCAN single point with Bader charges (12 atoms, 504 k-points): 55 s on 4 vCPUs (AMD EPYC)."]}}